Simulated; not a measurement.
{"formula": "MnTaNbO6", "space_group": "P2_12_12", "property": "electric field gradients and quadrupole couplings", "method": {"name": "r²SCAN+U (U = 1.7 eV on Mn)", "program": "dft", "known_error": "In our tests on 74 crystals, none a known magnet or with a U, 83 quadrupole couplings lay typically 10% from the measured ones, but small ones can be far off, and in four salts with nearly degenerate d orbitals Fe's Mössbauer splittings were mostly 1.6 to 3 times too large."}, "notes": ["The gradients are for atoms at rest. Vzz is the tensor's principal value of largest size. A coupling is the size of eQVzz/h, for the isotope's tabulated quadrupole moment Q (Stone, IAEA, INDC(NDS)-0833, 2021). A site's number counts its element's sites in the structure's order.", "Spin–orbit coupling is left out, which can move the gradients at and beside Ta. In our tests it moved some heavy elements' by next to nothing, and Bi's in Bi₂Se₃ by over half.", "The gradients are those of the magnetic state, whose order, uneven filling of the orbitals or slight distortion can give a site a gradient or an asymmetry that the structure's symmetry forbids. Where it makes a site's atoms differ, the largest is given. An NQR line leaves out the hyperfine field of that order, which would split it.", "The remaining notes are on the crystal's structure and ground state.", "In our tests on oxides of divalent Mn or Ni, the gap in r²SCAN with a U was mostly too narrow, by up to 1.8 eV.", "r²SCAN+U can choose the wrong magnetic order, or give one to a crystal that really has none."], "values": {"sites": {"Mn1": {"Vzz_1e21_V_per_m2": 1.6, "asymmetry": 0.55, "isotope": "55Mn", "quadrupole_coupling_size_MHz": 12.8, "highest_NQR_line_MHz": 3.64}, "Mn2": {"Vzz_1e21_V_per_m2": 1.08, "asymmetry": 0.61, "isotope": "55Mn", "quadrupole_coupling_size_MHz": 8.58, "highest_NQR_line_MHz": 2.42}, "Ta": {"Vzz_1e21_V_per_m2": 14.9, "asymmetry": 0.38, "isotope": "181Ta", "quadrupole_coupling_size_MHz": 1140, "highest_NQR_line_MHz": 241}, "Nb": {"Vzz_1e21_V_per_m2": 6.61, "asymmetry": 0.35, "Vzz_axis": "at 35° to its shortest bond (to O)", "isotope": "93Nb", "quadrupole_coupling_size_MHz": 51.2, "highest_NQR_line_MHz": 8.45}, "O1": {"Vzz_1e21_V_per_m2": 1.63, "asymmetry": 0.54, "isotope": "17O", "quadrupole_coupling_size_MHz": 1.01, "highest_NQR_line_MHz": 0.288}, "O2": {"Vzz_1e21_V_per_m2": 1.53, "asymmetry": 0.44, "isotope": "17O", "quadrupole_coupling_size_MHz": 0.947, "highest_NQR_line_MHz": 0.274}, "O3": {"Vzz_1e21_V_per_m2": -3.34, "asymmetry": 0.51, "isotope": "17O", "quadrupole_coupling_size_MHz": 2.07, "highest_NQR_line_MHz": 0.593}, "O4": {"Vzz_1e21_V_per_m2": -3.3, "asymmetry": 0.59, "isotope": "17O", "quadrupole_coupling_size_MHz": 2.04, "highest_NQR_line_MHz": 0.578}, "O5": {"Vzz_1e21_V_per_m2": -2.49, "asymmetry": 0.63, "isotope": "17O", "quadrupole_coupling_size_MHz": 1.54, "highest_NQR_line_MHz": 0.433}, "O6": {"Vzz_1e21_V_per_m2": -2.66, "asymmetry": 0.61, "isotope": "17O", "quadrupole_coupling_size_MHz": 1.65, "highest_NQR_line_MHz": 0.465}}}, "structure": {"cell": {"a": 5.086, "b": 14.456, "c": 5.786}, "sites": [["Mn", "2a", 0, 0, 0.069], ["Mn", "2b", 0, 0.5, 0.5806], ["Ta", "4c", 0.0115, 0.3368, 0.0742], ["Nb", "4c", 0.0118, 0.1612, 0.5677], ["O", "4c", 0.1548, 0.4178, 0.8695], ["O", "4c", 0.1542, 0.0815, 0.3647], ["O", "4c", 0.1587, 0.7436, 0.3774], ["O", "4c", 0.1647, 0.7549, 0.8788], ["O", "4c", 0.1903, 0.4008, 0.351], ["O", "4c", 0.19, 0.0991, 0.8469]], "relaxed_in": "r²SCAN+U (U = 1.7 eV on Mn)", "starting_structure": "a calculated one from the Materials Project"}, "ground_state": {"method": "r²SCAN+U", "program": "dft", "energy_above_hull_meV_per_atom": 0, "magnetic_order": "ferrimagnetic"}, "notes_on_the_results": {"notes": ["By Löwdin's projections, Nb's d orbitals hold 3.03 electrons, and dxy + dx²−y² − (dxz + dyz)/2 − dz² is −0.02, with z along the axis of Vzz. These counts move charge from anions to cations, so they compare only between sites with like neighbours, and to about 0.03 electron. A positive imbalance makes Vzz more positive, but uneven p orbitals, which aren't counted, often outweigh it.", "The remaining notes are on the crystal's structure and ground state.", "Its opposed Mn moments are equal, as in an antiferromagnet, and it counts as ferrimagnetic only because no symmetry relates their sites."]}, "run_times": {"this_property": ["r²SCAN+U single point with electric field gradients (36 atoms, 100 k-points, spin-polarised): 69 s on 16 vCPUs (AMD EPYC).", "r²SCAN+U single point (36 atoms, 100 k-points, spin-polarised): 88 s on 16 vCPUs (AMD EPYC).", "Together these used 42 vCPU-minutes."]}}